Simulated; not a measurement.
{"material": "amorphous Ba₀.₈Nb₀.₂O₁.₃ on GaN", "family": "amorphous insulators on GaN and silicon carbide", "design": {"channel": "GaN", "host": "Ba", "guest": "Nb", "share": 0.2, "nitrogen": 0}, "what": "one periodic stack of amorphous Ba₀.₈Nb₀.₂O₁.₃ and GaN(0001), with two interfaces", "formula": "Ba32Ga120Nb8H18N120O61", "method": "Quenched from the melt with the learned potential PET-MAD, and partly relaxed in r²SCAN with the channel's inner planes held. The barriers use this stack's line-up, HSE06 edges for the channel, and dielectric-dependent PBE0 edges for the vibrating glass. The channel is two mirrored halves, whose backs are capped with hydrogen and face each other across a gap.", "check_against_measurements": {"summary": "Barriers for holes were compared with 18 photoemission values from three groups, mostly of simple oxides on GaN. A change of insulator within one group's values was 0.63 eV off, against 1.03 eV for predicting no change, but among the metal oxides alone it was hardly better than predicting no change. Barriers for electrons failed the same check (1.6 eV off, no better than no change), and oxynitrides, the interface's own dipole and the other properties are unchecked.", "properties": {"barrier for holes": {"bar": "missed, with an error in a change of 0.63 eV, where 0.5 was allowed and predicting no change gives 1.03", "least_change_taken_as_resolved": "0.65 eV"}}, "failed": {"barrier for electrons": "an error in a change of 1.63 eV, against a bar of 0.50 and 1.60 for predicting no change"}}, "known_limit": "Against 12 measured cases on GaN and SiC, ten of this method's conduction edges were within about 0.8 eV, as often high as low. MgO's was about 3 eV too low, and that of an oxide of Al and Ti 1.5 eV too high. So a change in the barrier for electrons between insulators was no better than predicting none.", "caveats": ["By our own rule, a cell is partly crystallised if its cations' strongest Bragg peak is over half a perfect crystal's. Glassy ones have 0.15 to 0.4 of it, and some lie between.", "The hybrid's gaps of these glasses can miss those of real films by about 2 eV either way. Silica's is 9.9 eV against a measured 8.9 (Afanas'ev and Stesmans, 2000), and MgO's barriers on GaN are 2.3 eV for holes and 0.1 for electrons, against a measured 1.2 and 2.8 (Supardan and colleagues, 2019)."], "quench_ps": 13.8, "partly_crystallised": false, "strongest_bragg_peak_of_the_cations": 0.263, "barriers_ev": {"electrons": 1.48, "holes": -0.024}, "r2scan_gap_at_one_k_point_ev": 1.4, "largest_force_left_ev_angstrom": 0.139, "structure_from_learned_potential": {"lattice_angstrom": [[9.567, 5.524, 0.0], [-9.567, 5.524, 0.0], [0.0, 0.0, 51.325]], "sites_fractional": [["Ga", 0.0134, 0.4882, 0.547], ["Ga", 0.1421, 0.8204, 0.548], ["Ga", 0.0024, 0.0143, 0.5482], ["Ga", 0.1592, 0.3462, 0.5476], ["Ga", 0.3349, 0.6742, 0.5502], ["Ga", 0.3356, 0.1963, 0.5494], ["Ga", 0.4898, 0.485, 0.5465], ["Ga", 0.6707, 0.8264, 0.5505], ["Ga", 0.4907, 0.998, 0.5401], ["Ga", 0.6709, 0.3337, 0.5388], ["Ga", 0.8541, 0.6719, 0.547], ["Ga", 0.8206, 0.156, 0.5484], ["N", 0.167, 0.6683, 0.5349], ["N", 0.3218, 0.0038, 0.5404], ["N", 0.1689, 0.1813, 0.5347], ["N", 0.3343, 0.5089, 0.535], ["N", 0.5034, 0.8356, 0.5351], ["N", 0.5057, 0.3316, 0.5314], ["N", 0.6694, 0.6554, 0.5371], ["N", 0.827, 0.9943, 0.5349], ["N", 0.6594, 0.1625, 0.5323], ["N", 0.8436, 0.4979, 0.5356], ["N", 0.9987, 0.8466, 0.5325], ["N", 0.9841, 0.3167, 0.532], ["Ga", 0.1677, 0.6669, 0.4967], ["Ga", 0.3294, 0.0006, 0.4963], ["Ga", 0.1656, 0.1683, 0.4968], ["Ga", 0.3325, 0.501, 0.4968], ["Ga", 0.501, 0.8304, 0.4964], ["Ga", 0.4989, 0.3332, 0.4943], ["Ga", 0.6672, 0.6656, 0.4975], ["Ga", 0.8326, 0.9989, 0.4972], ["Ga", 0.6685, 0.1659, 0.4943], ["Ga", 0.8372, 0.5023, 0.4956], ["Ga", 0.9997, 0.8361, 0.4956], ["Ga", 0.9982, 0.3306, 0.4954], ["N", 0.0, 0.5, 0.4836], ["N", 0.1667, 0.8333, 0.4836], ["N", 0.0, 0.0, 0.4836], ["N", 0.1667, 0.3333, 0.4836], ["N", 0.3333, 0.6667, 0.4836], ["N", 0.3333, 0.1667, 0.4836], ["N", 0.5, 0.5, 0.4836], ["N", 0.6667, 0.8333, 0.4836], ["N", 0.5, 0.0, 0.4836], ["N", 0.6667, 0.3333, 0.4836], ["N", 0.8333, 0.6667, 0.4836], ["N", 0.8333, 0.1667, 0.4836], ["Ga", 0.0, 0.5, 0.4455], ["Ga", 0.1667, 0.8333, 0.4455], ["Ga", 0.0, 0.0, 0.4455], ["Ga", 0.1667, 0.3333, 0.4455], ["Ga", 0.3333, 0.6667, 0.4455], ["Ga", 0.3333, 0.1667, 0.4455], ["Ga", 0.5, 0.5, 0.4455], ["Ga", 0.6667, 0.8333, 0.4455], ["Ga", 0.5, 0.0, 0.4455], ["Ga", 0.6667, 0.3333, 0.4455], ["Ga", 0.8333, 0.6667, 0.4455], ["Ga", 0.8333, 0.1667, 0.4455], ["N", 0.1667, 0.6667, 0.433], ["N", 0.3333, 1.0, 0.433], ["N", 0.1667, 0.1667, 0.433], ["N", 0.3333, 0.5, 0.433], ["N", 0.5, 0.8333, 0.433], ["N", 0.5, 0.3333, 0.433], ["N", 0.6667, 0.6667, 0.433], ["N", 0.8333, 1.0, 0.433], ["N", 0.6667, 0.1667, 0.433], ["N", 0.8333, 0.5, 0.433], ["N", 0.0, 0.8333, 0.433], ["N", 1.0, 0.3333, 0.433], ["Ga", 0.1667, 0.6667, 0.3949], ["Ga", 0.3333, 1.0, 0.3949], ["Ga", 0.1667, 0.1667, 0.3949], ["Ga", 0.3333, 0.5, 0.3949], ["Ga", 0.5, 0.8333, 0.3949], ["Ga", 0.5, 0.3333, 0.3949], ["Ga", 0.6667, 0.6667, 0.3949], ["Ga", 0.8333, 1.0, 0.3949], ["Ga", 0.6667, 0.1667, 0.3949], ["Ga", 0.8333, 0.5, 0.3949], ["Ga", 0.0, 0.8333, 0.3949], ["Ga", 1.0, 0.3333, 0.3949], ["N", 0.0, 0.5, 0.3824], ["N", 0.1667, 0.8333, 0.3824], ["N", 0.0, 0.0, 0.3824], ["N", 0.1667, 0.3333, 0.3824], ["N", 0.3333, 0.6667, 0.3824], ["N", 0.3333, 0.1667, 0.3824], ["N", 0.5, 0.5, 0.3824], ["N", 0.6667, 0.8333, 0.3824], ["N", 0.5, 0.0, 0.3824], ["N", 0.6667, 0.3333, 0.3824], ["N", 0.8333, 0.6667, 0.3824], ["N", 0.8333, 0.1667, 0.3824], ["Ga", 0.0, 0.5, 0.3443], ["Ga", 0.1667, 0.8333, 0.3443], ["Ga", 0.0, 0.0, 0.3443], ["Ga", 0.1667, 0.3333, 0.3443], ["Ga", 0.3333, 0.6667, 0.3443], ["Ga", 0.3333, 0.1667, 0.3443], ["Ga", 0.5, 0.5, 0.3443], ["Ga", 0.6667, 0.8333, 0.3443], ["Ga", 0.5, 0.0, 0.3443], ["Ga", 0.6667, 0.3333, 0.3443], ["Ga", 0.8333, 0.6667, 0.3443], ["Ga", 0.8333, 0.1667, 0.3443], ["N", 0.1667, 0.6667, 0.3318], ["N", 0.3333, 1.0, 0.3318], ["N", 0.1667, 0.1667, 0.3318], ["N", 0.3333, 0.5, 0.3318], ["N", 0.5, 0.8333, 0.3318], ["N", 0.5, 0.3333, 0.3318], ["N", 0.6667, 0.6667, 0.3318], ["N", 0.8333, 1.0, 0.3318], ["N", 0.6667, 0.1667, 0.3318], ["N", 0.8333, 0.5, 0.3318], ["N", 0.0, 0.8333, 0.3318], ["N", 1.0, 0.3333, 0.3318], ["H", 0.3333, 1.0, 0.3119], ["H", 0.1667, 0.1667, 0.3119], ["H", 0.3333, 0.5, 0.3119], ["H", 0.5, 0.8333, 0.3119], ["H", 0.6667, 0.6667, 0.3119], ["H", 0.6667, 0.1667, 0.3119], ["H", 0.8333, 0.5, 0.3119], ["H", 0.0, 0.8333, 0.3119], ["H", 1.0, 0.3333, 0.3119], ["Ga", 0.0001, 0.498, 0.0004], ["Ga", 0.1729, 0.8328, 0.0086], ["Ga", 0.0002, 0.0025, 0.999], ["Ga", 0.1675, 0.333, 0.996], ["Ga", 0.3382, 0.6837, 0.0018], ["Ga", 0.3314, 0.161, 0.9965], ["Ga", 0.5004, 0.5192, 0.9965], ["Ga", 0.6736, 0.8518, 0.0026], ["Ga", 0.4969, 0.9763, 0.9984], ["Ga", 0.6603, 0.3345, 0.0001], ["Ga", 0.8359, 0.6653, 0.9993], ["Ga", 0.8122, 0.1473, 0.0013], ["N", 0.1623, 0.6608, 0.0145], ["N", 0.3404, 0.0012, 0.0126], ["N", 0.1696, 0.1681, 0.0108], ["N", 0.3286, 0.5061, 0.0108], ["N", 0.505, 0.8295, 0.0166], ["N", 0.4944, 0.3409, 0.0097], ["N", 0.6734, 0.6771, 0.0109], ["N", 0.8433, 0.0043, 0.0153], ["N", 0.6542, 0.1649, 0.0119], ["N", 0.8322, 0.4973, 0.0126], ["N", 0.0034, 0.834, 0.0122], ["N", 0.9916, 0.3239, 0.0096], ["Ga", 0.1661, 0.6638, 0.0524], ["Ga", 0.3376, 0.0039, 0.051], ["Ga", 0.1674, 0.1673, 0.0492], ["Ga", 0.3328, 0.5001, 0.0494], ["Ga", 0.5006, 0.8335, 0.0528], ["Ga", 0.4985, 0.3346, 0.049], ["Ga", 0.6667, 0.6674, 0.0498], ["Ga", 0.8349, 0.0005, 0.0521], ["Ga", 0.6649, 0.1667, 0.0503], ["Ga", 0.8331, 0.4994, 0.0505], ["Ga", 0.9979, 0.8337, 0.051], ["Ga", 0.9996, 0.3312, 0.0494], ["N", 0.0, 0.5, 0.0631], ["N", 0.1667, 0.8333, 0.0631], ["N", 0.0, 0.0, 0.0631], ["N", 0.1667, 0.3333, 0.0631], ["N", 0.3333, 0.6667, 0.0631], ["N", 0.3333, 0.1667, 0.0631], ["N", 0.5, 0.5, 0.0631], ["N", 0.6667, 0.8333, 0.0631], ["N", 0.5, 0.0, 0.0631], ["N", 0.6667, 0.3333, 0.0631], ["N", 0.8333, 0.6667, 0.0631], ["N", 0.8333, 0.1667, 0.0631], ["Ga", 0.0, 0.5, 0.1012], ["Ga", 0.1667, 0.8333, 0.1012], ["Ga", 0.0, 0.0, 0.1012], ["Ga", 0.1667, 0.3333, 0.1012], ["Ga", 0.3333, 0.6667, 0.1012], ["Ga", 0.3333, 0.1667, 0.1012], ["Ga", 0.5, 0.5, 0.1012], ["Ga", 0.6667, 0.8333, 0.1012], ["Ga", 0.5, 0.0, 0.1012], ["Ga", 0.6667, 0.3333, 0.1012], ["Ga", 0.8333, 0.6667, 0.1012], ["Ga", 0.8333, 0.1667, 0.1012], ["N", 0.1667, 0.6667, 0.1137], ["N", 0.3333, 1.0, 0.1137], ["N", 0.1667, 0.1667, 0.1137], ["N", 0.3333, 0.5, 0.1137], ["N", 0.5, 0.8333, 0.1137], ["N", 0.5, 0.3333, 0.1137], ["N", 0.6667, 0.6667, 0.1137], ["N", 0.8333, 1.0, 0.1137], ["N", 0.6667, 0.1667, 0.1137], ["N", 0.8333, 0.5, 0.1137], ["N", 0.0, 0.8333, 0.1137], ["N", 1.0, 0.3333, 0.1137], ["Ga", 0.1667, 0.6667, 0.1518], ["Ga", 0.3333, 1.0, 0.1518], ["Ga", 0.1667, 0.1667, 0.1518], ["Ga", 0.3333, 0.5, 0.1518], ["Ga", 0.5, 0.8333, 0.1518], ["Ga", 0.5, 0.3333, 0.1518], ["Ga", 0.6667, 0.6667, 0.1518], ["Ga", 0.8333, 1.0, 0.1518], ["Ga", 0.6667, 0.1667, 0.1518], ["Ga", 0.8333, 0.5, 0.1518], ["Ga", 0.0, 0.8333, 0.1518], ["Ga", 1.0, 0.3333, 0.1518], ["N", 0.0, 0.5, 0.1643], ["N", 0.1667, 0.8333, 0.1643], ["N", 0.0, 0.0, 0.1643], ["N", 0.1667, 0.3333, 0.1643], ["N", 0.3333, 0.6667, 0.1643], ["N", 0.3333, 0.1667, 0.1643], ["N", 0.5, 0.5, 0.1643], ["N", 0.6667, 0.8333, 0.1643], ["N", 0.5, 0.0, 0.1643], ["N", 0.6667, 0.3333, 0.1643], ["N", 0.8333, 0.6667, 0.1643], ["N", 0.8333, 0.1667, 0.1643], ["Ga", 0.0, 0.5, 0.2024], ["Ga", 0.1667, 0.8333, 0.2024], ["Ga", 0.0, 0.0, 0.2024], ["Ga", 0.1667, 0.3333, 0.2024], ["Ga", 0.3333, 0.6667, 0.2024], ["Ga", 0.3333, 0.1667, 0.2024], ["Ga", 0.5, 0.5, 0.2024], ["Ga", 0.6667, 0.8333, 0.2024], ["Ga", 0.5, 0.0, 0.2024], ["Ga", 0.6667, 0.3333, 0.2024], ["Ga", 0.8333, 0.6667, 0.2024], ["Ga", 0.8333, 0.1667, 0.2024], ["N", 0.1667, 0.6667, 0.2149], ["N", 0.3333, 1.0, 0.2149], ["N", 0.1667, 0.1667, 0.2149], ["N", 0.3333, 0.5, 0.2149], ["N", 0.5, 0.8333, 0.2149], ["N", 0.5, 0.3333, 0.2149], ["N", 0.6667, 0.6667, 0.2149], ["N", 0.8333, 1.0, 0.2149], ["N", 0.6667, 0.1667, 0.2149], ["N", 0.8333, 0.5, 0.2149], ["N", 0.0, 0.8333, 0.2149], ["N", 1.0, 0.3333, 0.2149], ["H", 0.3333, 1.0, 0.2348], ["H", 0.1667, 0.1667, 0.2348], ["H", 0.3333, 0.5, 0.2348], ["H", 0.5, 0.8333, 0.2348], ["H", 0.6667, 0.6667, 0.2348], ["H", 0.6667, 0.1667, 0.2348], ["H", 0.8333, 0.5, 0.2348], ["H", 0.0, 0.8333, 0.2348], ["H", 1.0, 0.3333, 0.2348], ["Nb", 0.7974, 0.3201, 0.8088], ["O", 0.8587, 0.4156, 0.7008], ["O", 0.6717, 0.4979, 0.8624], ["Ba", 0.8057, 0.0408, 0.8656], ["Ba", 0.7633, 0.4648, 0.6606], ["Ba", 0.9785, 0.2304, 0.6143], ["Nb", 0.288, 0.789, 0.881], ["O", 0.3903, 0.3509, 0.5739], ["O", 0.9204, 0.3821, 0.8394], ["O", 0.3825, 0.539, 0.7617], ["O", 0.8489, 0.879, 0.8384], ["O", 0.0835, 0.3055, 0.7029], ["O", 0.3122, 0.8856, 0.9118], ["O", 0.1461, 0.2045, 0.7904], ["O", 0.7705, 0.969, 0.6415], ["O", 0.9595, 0.9731, 0.9646], ["Ba", 0.5599, 0.9402, 0.6059], ["Ba", 0.8978, 0.7321, 0.8704], ["Nb", 0.653, 0.8023, 0.6588], ["O", 0.6714, 0.3504, 0.9632], ["O", 0.6019, 0.2552, 0.8036], ["Ba", 0.4278, 0.3464, 0.788], ["O", 0.5726, 0.8127, 0.7816], ["Ba", 0.422, 0.8739, 0.6949], ["O", 0.4328, 0.4649, 0.8362], ["Ba", 0.0981, 0.502, 0.6764], ["Ba", 0.1131, 0.6195, 0.6106], ["O", 0.9932, 0.7069, 0.6458], ["Ba", 0.8237, 0.1568, 0.7001], ["O", 0.0984, 0.0062, 0.6568], ["Ba", 0.9743, 0.1622, 0.9308], ["O", 0.85, 0.5031, 0.7988], ["O", 0.0563, 0.1885, 0.8792], ["O", 0.6817, 0.6619, 0.6462], ["Ba", 0.7761, 0.3554, 0.8819], ["O", 0.3766, 0.4052, 0.8903], ["Ba", 0.1711, 0.9219, 0.7469], ["O", 0.552, 0.1247, 0.715], ["O", 0.1804, 0.3463, 0.9606], ["Ba", 0.1076, 0.861, 0.9472], ["O", 0.5172, 0.2577, 0.8915], ["O", 0.3245, 0.1196, 0.9617], ["Ba", 0.896, 0.8425, 0.6105], ["O", 0.721, 0.1096, 0.8216], ["Ba", 0.5971, 0.0598, 0.7627], ["Ba", 0.0966, 0.6826, 0.8093], ["Ba", 0.8818, 0.5279, 0.7469], ["O", 0.0223, 0.0486, 0.5827], ["O", 0.2961, 0.8907, 0.6469], ["Ba", 0.4525, 0.3491, 0.9374], ["O", 0.8458, 0.5559, 0.9154], ["O", 0.794, 0.0384, 0.7434], ["O", 0.6763, 0.995, 0.9769], ["O", 0.351, 0.7159, 0.5849], ["Ba", 0.2792, 0.5836, 0.9405], ["O", 0.664, 0.7981, 0.5855], ["O", 0.399, 0.8263, 0.7444], ["O", 0.1615, 0.6048, 0.7653], ["O", 0.3255, 0.1889, 0.7284], ["Ba", 0.862, 0.0372, 0.7902], ["O", 0.1042, 0.4371, 0.5748], ["Nb", 0.8489, 0.472, 0.9462], ["O", 0.9854, 0.8932, 0.909], ["Ba", 0.1756, 0.407, 0.8542], ["Ba", 0.2127, 0.088, 0.8909], ["O", 0.1768, 0.8322, 0.8593], ["O", 0.8403, 0.3143, 0.9295], ["Nb", 0.363, 0.6905, 0.7715], ["Ba", 0.1121, 0.342, 0.7526], ["Nb", 0.5091, 0.271, 0.7179], ["O", 0.7642, 0.1428, 0.5817], ["O", 0.164, 0.8246, 0.697], ["Ba", 0.7462, 0.7897, 0.9379], ["Ba", 0.4521, 0.0267, 0.8279], ["O", 0.3299, 0.6916, 0.8085], ["Nb", 0.4777, 0.3739, 0.8645], ["O", 0.506, 0.5723, 0.962], ["O", 0.9187, 0.777, 0.753], ["Nb", 0.1348, 0.8625, 0.6626], ["Ba", 0.6976, 0.7658, 0.7407], ["O", 0.9945, 0.7116, 0.5748], ["O", 0.3628, 0.8095, 0.9734], ["O", 0.2045, 0.601, 0.8893], ["Ba", 0.4155, 0.5372, 0.6115], ["O", 0.8511, 0.6462, 0.9641], ["O", 0.9339, 0.4066, 0.6387], ["Ba", 0.561, 0.7297, 0.8292], ["O", 0.4777, 0.759, 0.6479], ["O", 0.5125, 0.3472, 0.6858], ["Ba", 0.5707, 0.056, 0.9342], ["O", 0.6523, 0.8365, 0.6943], ["O", 0.2502, 0.9452, 0.7952], ["Ba", 0.2406, 0.2569, 0.6754], ["O", 0.357, 0.1952, 0.8472], ["O", 0.6051, 0.3983, 0.7441], ["O", 0.0257, 0.5352, 0.9637], ["O", 0.7208, 0.9827, 0.914], ["O", 0.2192, 0.4094, 0.641], ["Ba", 0.1265, 0.0359, 0.8222], ["O", 0.4573, 0.8493, 0.8645], ["O", 0.8687, 0.2808, 0.7789]]}, "structure_after_r2scan": {"lattice_angstrom": [[9.567, 5.524, 0.0], [-9.567, 5.524, 0.0], [0.0, 0.0, 51.325]], "sites_fractional": [["Ga", 0.0143, 0.4887, 0.5471], ["Ga", 0.1427, 0.8193, 0.5481], ["Ga", 0.0047, 0.0146, 0.5482], ["Ga", 0.1601, 0.3461, 0.5477], ["Ga", 0.3374, 0.6736, 0.5503], ["Ga", 0.3358, 0.1958, 0.5495], ["Ga", 0.4912, 0.4848, 0.5467], ["Ga", 0.6729, 0.8269, 0.5507], ["Ga", 0.493, 0.9973, 0.5409], ["Ga", 0.6714, 0.333, 0.5392], ["Ga", 0.8547, 0.6722, 0.5472], ["Ga", 0.8224, 0.1565, 0.5487], ["N", 0.1691, 0.6682, 0.5348], ["N", 0.3233, 0.0031, 0.54], ["N", 0.1706, 0.1822, 0.5345], ["N", 0.3356, 0.5079, 0.5349], ["N", 0.5055, 0.8355, 0.535], ["N", 0.5063, 0.3311, 0.5315], ["N", 0.6702, 0.655, 0.5369], ["N", 0.8291, 0.995, 0.5349], ["N", 0.6606, 0.1623, 0.5325], ["N", 0.8439, 0.4978, 0.5356], ["N", 0.9998, 0.8462, 0.5325], ["N", 0.9852, 0.3172, 0.532], ["Ga", 0.1681, 0.667, 0.4969], ["Ga", 0.3295, 0.0007, 0.4968], ["Ga", 0.166, 0.1687, 0.4968], ["Ga", 0.3327, 0.501, 0.4969], ["Ga", 0.5012, 0.8308, 0.4966], ["Ga", 0.499, 0.3332, 0.4945], ["Ga", 0.6673, 0.6654, 0.4977], ["Ga", 0.8328, 0.9991, 0.4973], ["Ga", 0.6683, 0.1657, 0.4946], ["Ga", 0.8373, 0.5023, 0.4959], ["Ga", 0.9999, 0.8362, 0.4957], ["Ga", 0.9982, 0.3305, 0.4955], ["N", 0.0, 0.5, 0.4836], ["N", 0.1667, 0.8333, 0.4836], ["N", 0.0, 0.0, 0.4836], ["N", 0.1667, 0.3333, 0.4836], ["N", 0.3333, 0.6667, 0.4836], ["N", 0.3333, 0.1667, 0.4836], ["N", 0.5, 0.5, 0.4836], ["N", 0.6667, 0.8333, 0.4836], ["N", 0.5, 0.0, 0.4836], ["N", 0.6667, 0.3333, 0.4836], ["N", 0.8333, 0.6667, 0.4836], ["N", 0.8333, 0.1667, 0.4836], ["Ga", 0.0, 0.5, 0.4455], ["Ga", 0.1667, 0.8333, 0.4455], ["Ga", 0.0, 0.0, 0.4455], ["Ga", 0.1667, 0.3333, 0.4455], ["Ga", 0.3333, 0.6667, 0.4455], ["Ga", 0.3333, 0.1667, 0.4455], ["Ga", 0.5, 0.5, 0.4455], ["Ga", 0.6667, 0.8333, 0.4455], ["Ga", 0.5, 0.0, 0.4455], ["Ga", 0.6667, 0.3333, 0.4455], ["Ga", 0.8333, 0.6667, 0.4455], ["Ga", 0.8333, 0.1667, 0.4455], ["N", 0.1667, 0.6667, 0.433], ["N", 0.3333, 1.0, 0.433], ["N", 0.1667, 0.1667, 0.433], ["N", 0.3333, 0.5, 0.433], ["N", 0.5, 0.8333, 0.433], ["N", 0.5, 0.3333, 0.433], ["N", 0.6667, 0.6667, 0.433], ["N", 0.8333, 1.0, 0.433], ["N", 0.6667, 0.1667, 0.433], ["N", 0.8333, 0.5, 0.433], ["N", 0.0, 0.8333, 0.433], ["N", 1.0, 0.3333, 0.433], ["Ga", 0.1667, 0.6667, 0.3949], ["Ga", 0.3333, 1.0, 0.3949], ["Ga", 0.1667, 0.1667, 0.3949], ["Ga", 0.3333, 0.5, 0.3949], ["Ga", 0.5, 0.8333, 0.3949], ["Ga", 0.5, 0.3333, 0.3949], ["Ga", 0.6667, 0.6667, 0.3949], ["Ga", 0.8333, 1.0, 0.3949], ["Ga", 0.6667, 0.1667, 0.3949], ["Ga", 0.8333, 0.5, 0.3949], ["Ga", 0.0, 0.8333, 0.3949], ["Ga", 1.0, 0.3333, 0.3949], ["N", 0.0, 0.5, 0.3824], ["N", 0.1667, 0.8333, 0.3824], ["N", 0.0, 0.0, 0.3824], ["N", 0.1667, 0.3333, 0.3824], ["N", 0.3333, 0.6667, 0.3824], ["N", 0.3333, 0.1667, 0.3824], ["N", 0.5, 0.5, 0.3824], ["N", 0.6667, 0.8333, 0.3824], ["N", 0.5, 0.0, 0.3824], ["N", 0.6667, 0.3333, 0.3824], ["N", 0.8333, 0.6667, 0.3824], ["N", 0.8333, 0.1667, 0.3824], ["Ga", 0.0, 0.5, 0.3443], ["Ga", 0.1667, 0.8333, 0.3443], ["Ga", 0.0, 0.0, 0.3443], ["Ga", 0.1667, 0.3333, 0.3443], ["Ga", 0.3333, 0.6667, 0.3443], ["Ga", 0.3333, 0.1667, 0.3443], ["Ga", 0.5, 0.5, 0.3443], ["Ga", 0.6667, 0.8333, 0.3443], ["Ga", 0.5, 0.0, 0.3443], ["Ga", 0.6667, 0.3333, 0.3443], ["Ga", 0.8333, 0.6667, 0.3443], ["Ga", 0.8333, 0.1667, 0.3443], ["N", 0.1667, 0.6667, 0.3318], ["N", 0.3333, 1.0, 0.3318], ["N", 0.1667, 0.1667, 0.3318], ["N", 0.3333, 0.5, 0.3318], ["N", 0.5, 0.8333, 0.3318], ["N", 0.5, 0.3333, 0.3318], ["N", 0.6667, 0.6667, 0.3318], ["N", 0.8333, 1.0, 0.3318], ["N", 0.6667, 0.1667, 0.3318], ["N", 0.8333, 0.5, 0.3318], ["N", 0.0, 0.8333, 0.3318], ["N", 1.0, 0.3333, 0.3318], ["H", 0.3333, 1.0, 0.3119], ["H", 0.1667, 0.1667, 0.3119], ["H", 0.3333, 0.5, 0.3119], ["H", 0.5, 0.8333, 0.3119], ["H", 0.6667, 0.6667, 0.3119], ["H", 0.6667, 0.1667, 0.3119], ["H", 0.8333, 0.5, 0.3119], ["H", 0.0, 0.8333, 0.3119], ["H", 1.0, 0.3333, 0.3119], ["Ga", 0.9993, 0.4971, 0.9998], ["Ga", 0.1746, 0.8319, 0.0075], ["Ga", 0.9998, 0.9988, 0.9985], ["Ga", 0.1673, 0.3312, 0.9964], ["Ga", 0.3382, 0.6826, 0.0019], ["Ga", 0.3304, 0.1586, 0.9964], ["Ga", 0.4999, 0.5156, 0.996], ["Ga", 0.6735, 0.8507, 0.002], ["Ga", 0.4989, 0.9769, 0.9985], ["Ga", 0.6599, 0.3329, 0.0003], ["Ga", 0.836, 0.6632, 0.9988], ["Ga", 0.8121, 0.1471, 0.0013], ["N", 0.1618, 0.6592, 0.0143], ["N", 0.3413, 0.0002, 0.0127], ["N", 0.1684, 0.1654, 0.0109], ["N", 0.3296, 0.5055, 0.0108], ["N", 0.5053, 0.8287, 0.0165], ["N", 0.4937, 0.3389, 0.0098], ["N", 0.6732, 0.6756, 0.0105], ["N", 0.8433, 0.0029, 0.0149], ["N", 0.6553, 0.1649, 0.0125], ["N", 0.8319, 0.4959, 0.0126], ["N", 0.004, 0.8315, 0.012], ["N", 0.9917, 0.3236, 0.0098], ["Ga", 0.1658, 0.6638, 0.052], ["Ga", 0.3374, 0.0035, 0.0508], ["Ga", 0.167, 0.1668, 0.0491], ["Ga", 0.333, 0.5002, 0.0493], ["Ga", 0.5008, 0.8335, 0.0527], ["Ga", 0.4981, 0.3344, 0.0489], ["Ga", 0.6668, 0.6675, 0.0494], ["Ga", 0.8349, 0.0004, 0.0517], ["Ga", 0.6649, 0.1667, 0.0504], ["Ga", 0.8331, 0.4993, 0.0504], ["Ga", 0.9983, 0.8334, 0.0506], ["Ga", 0.9993, 0.3312, 0.0492], ["N", 0.0, 0.5, 0.0631], ["N", 0.1667, 0.8333, 0.0631], ["N", 0.0, 0.0, 0.0631], ["N", 0.1667, 0.3333, 0.0631], ["N", 0.3333, 0.6667, 0.0631], ["N", 0.3333, 0.1667, 0.0631], ["N", 0.5, 0.5, 0.0631], ["N", 0.6667, 0.8333, 0.0631], ["N", 0.5, 0.0, 0.0631], ["N", 0.6667, 0.3333, 0.0631], ["N", 0.8333, 0.6667, 0.0631], ["N", 0.8333, 0.1667, 0.0631], ["Ga", 0.0, 0.5, 0.1012], ["Ga", 0.1667, 0.8333, 0.1012], ["Ga", 0.0, 0.0, 0.1012], ["Ga", 0.1667, 0.3333, 0.1012], ["Ga", 0.3333, 0.6667, 0.1012], ["Ga", 0.3333, 0.1667, 0.1012], ["Ga", 0.5, 0.5, 0.1012], ["Ga", 0.6667, 0.8333, 0.1012], ["Ga", 0.5, 0.0, 0.1012], ["Ga", 0.6667, 0.3333, 0.1012], ["Ga", 0.8333, 0.6667, 0.1012], ["Ga", 0.8333, 0.1667, 0.1012], ["N", 0.1667, 0.6667, 0.1137], ["N", 0.3333, 1.0, 0.1137], ["N", 0.1667, 0.1667, 0.1137], ["N", 0.3333, 0.5, 0.1137], ["N", 0.5, 0.8333, 0.1137], ["N", 0.5, 0.3333, 0.1137], ["N", 0.6667, 0.6667, 0.1137], ["N", 0.8333, 1.0, 0.1137], ["N", 0.6667, 0.1667, 0.1137], ["N", 0.8333, 0.5, 0.1137], ["N", 0.0, 0.8333, 0.1137], ["N", 1.0, 0.3333, 0.1137], ["Ga", 0.1667, 0.6667, 0.1518], ["Ga", 0.3333, 1.0, 0.1518], ["Ga", 0.1667, 0.1667, 0.1518], ["Ga", 0.3333, 0.5, 0.1518], ["Ga", 0.5, 0.8333, 0.1518], ["Ga", 0.5, 0.3333, 0.1518], ["Ga", 0.6667, 0.6667, 0.1518], ["Ga", 0.8333, 1.0, 0.1518], ["Ga", 0.6667, 0.1667, 0.1518], ["Ga", 0.8333, 0.5, 0.1518], ["Ga", 0.0, 0.8333, 0.1518], ["Ga", 1.0, 0.3333, 0.1518], ["N", 0.0, 0.5, 0.1643], ["N", 0.1667, 0.8333, 0.1643], ["N", 0.0, 0.0, 0.1643], ["N", 0.1667, 0.3333, 0.1643], ["N", 0.3333, 0.6667, 0.1643], ["N", 0.3333, 0.1667, 0.1643], ["N", 0.5, 0.5, 0.1643], ["N", 0.6667, 0.8333, 0.1643], ["N", 0.5, 0.0, 0.1643], ["N", 0.6667, 0.3333, 0.1643], ["N", 0.8333, 0.6667, 0.1643], ["N", 0.8333, 0.1667, 0.1643], ["Ga", 0.0, 0.5, 0.2024], ["Ga", 0.1667, 0.8333, 0.2024], ["Ga", 0.0, 0.0, 0.2024], ["Ga", 0.1667, 0.3333, 0.2024], ["Ga", 0.3333, 0.6667, 0.2024], ["Ga", 0.3333, 0.1667, 0.2024], ["Ga", 0.5, 0.5, 0.2024], ["Ga", 0.6667, 0.8333, 0.2024], ["Ga", 0.5, 0.0, 0.2024], ["Ga", 0.6667, 0.3333, 0.2024], ["Ga", 0.8333, 0.6667, 0.2024], ["Ga", 0.8333, 0.1667, 0.2024], ["N", 0.1667, 0.6667, 0.2149], ["N", 0.3333, 1.0, 0.2149], ["N", 0.1667, 0.1667, 0.2149], ["N", 0.3333, 0.5, 0.2149], ["N", 0.5, 0.8333, 0.2149], ["N", 0.5, 0.3333, 0.2149], ["N", 0.6667, 0.6667, 0.2149], ["N", 0.8333, 1.0, 0.2149], ["N", 0.6667, 0.1667, 0.2149], ["N", 0.8333, 0.5, 0.2149], ["N", 0.0, 0.8333, 0.2149], ["N", 1.0, 0.3333, 0.2149], ["H", 0.3333, 1.0, 0.2348], ["H", 0.1667, 0.1667, 0.2348], ["H", 0.3333, 0.5, 0.2348], ["H", 0.5, 0.8333, 0.2348], ["H", 0.6667, 0.6667, 0.2348], ["H", 0.6667, 0.1667, 0.2348], ["H", 0.8333, 0.5, 0.2348], ["H", 0.0, 0.8333, 0.2348], ["H", 1.0, 0.3333, 0.2348], ["Nb", 0.7976, 0.3493, 0.8137], ["O", 0.8705, 0.4147, 0.7019], ["O", 0.669, 0.4469, 0.8585], ["Ba", 0.8013, 0.999, 0.8691], ["Ba", 0.7808, 0.4759, 0.6617], ["Ba", 0.9875, 0.234, 0.6153], ["Nb", 0.3011, 0.7752, 0.8805], ["O", 0.3942, 0.3515, 0.5742], ["O", 0.9369, 0.4499, 0.8419], ["O", 0.4217, 0.5642, 0.7668], ["O", 0.8503, 0.8513, 0.8382], ["O", 0.1075, 0.3182, 0.7045], ["O", 0.3142, 0.867, 0.9115], ["O", 0.1437, 0.2067, 0.793], ["O", 0.7894, 0.975, 0.6414], ["O", 0.9571, 0.9608, 0.9642], ["Ba", 0.5656, 0.9389, 0.6079], ["Ba", 0.898, 0.6825, 0.8665], ["Nb", 0.6784, 0.8107, 0.6597], ["O", 0.6665, 0.3403, 0.9636], ["O", 0.6027, 0.2433, 0.8038], ["Ba", 0.4308, 0.3301, 0.7899], ["O", 0.5902, 0.8562, 0.786], ["Ba", 0.437, 0.8609, 0.6949], ["O", 0.4332, 0.4403, 0.836], ["Ba", 0.1091, 0.507, 0.6781], ["Ba", 0.1219, 0.6157, 0.6111], ["O", 0.0105, 0.7161, 0.6438], ["Ba", 0.845, 0.1653, 0.7004], ["O", 0.1227, 0.0122, 0.6556], ["Ba", 0.976, 0.1568, 0.932], ["O", 0.8274, 0.5203, 0.8003], ["O", 0.0491, 0.175, 0.8814], ["O", 0.7041, 0.6699, 0.6464], ["Ba", 0.7715, 0.3096, 0.8812], ["O", 0.3796, 0.3832, 0.8887], ["Ba", 0.184, 0.896, 0.7441], ["O", 0.5718, 0.1145, 0.709], ["O", 0.1803, 0.342, 0.9611], ["Ba", 0.1075, 0.8479, 0.9463], ["O", 0.5059, 0.2243, 0.8913], ["O", 0.3196, 0.1133, 0.9618], ["Ba", 0.9104, 0.8461, 0.6108], ["O", 0.754, 0.1632, 0.8345], ["Ba", 0.6126, 0.088, 0.7611], ["Ba", 0.1012, 0.671, 0.8087], ["Ba", 0.8683, 0.5173, 0.7484], ["O", 0.0323, 0.0528, 0.5823], ["O", 0.314, 0.8905, 0.6421], ["Ba", 0.4498, 0.3375, 0.9357], ["O", 0.8202, 0.5264, 0.9146], ["O", 0.8301, 0.0802, 0.7473], ["O", 0.6734, 0.996, 0.9772], ["O", 0.3603, 0.7171, 0.5847], ["Ba", 0.2779, 0.5789, 0.9409], ["O", 0.6725, 0.7982, 0.5853], ["O", 0.4281, 0.8367, 0.744], ["O", 0.1859, 0.6187, 0.765], ["O", 0.3259, 0.15, 0.7197], ["Ba", 0.8642, 0.0726, 0.798], ["O", 0.1055, 0.4367, 0.5745], ["Nb", 0.8407, 0.4582, 0.9457], ["O", 0.9783, 0.8559, 0.9067], ["Ba", 0.1826, 0.3912, 0.8553], ["Ba", 0.2012, 0.0557, 0.8884], ["O", 0.1938, 0.8197, 0.8581], ["O", 0.8397, 0.3008, 0.9313], ["Nb", 0.385, 0.708, 0.7732], ["Ba", 0.1164, 0.3466, 0.7549], ["Nb", 0.5145, 0.2482, 0.7138], ["O", 0.7661, 0.1442, 0.5819], ["O", 0.1814, 0.8105, 0.6931], ["Ba", 0.7487, 0.7701, 0.9355], ["Ba", 0.4622, 0.0049, 0.8268], ["O", 0.344, 0.6991, 0.8099], ["Nb", 0.4745, 0.3388, 0.8634], ["O", 0.5047, 0.5622, 0.9614], ["O", 0.9286, 0.7674, 0.7503], ["Nb", 0.1594, 0.8675, 0.6598], ["Ba", 0.7312, 0.8103, 0.7444], ["O", 0.9972, 0.7107, 0.5745], ["O", 0.359, 0.806, 0.9735], ["O", 0.2194, 0.5884, 0.8895], ["Ba", 0.4307, 0.5425, 0.613], ["O", 0.8503, 0.6373, 0.9639], ["O", 0.9414, 0.4079, 0.6392], ["Ba", 0.5723, 0.7018, 0.8271], ["O", 0.5008, 0.7634, 0.6494], ["O", 0.5303, 0.3537, 0.6847], ["Ba", 0.5659, 0.0433, 0.934], ["O", 0.6831, 0.8481, 0.6952], ["O", 0.2648, 0.9403, 0.7926], ["Ba", 0.2544, 0.2616, 0.6758], ["O", 0.3491, 0.1653, 0.8454], ["O", 0.5926, 0.3393, 0.7449], ["O", 0.0226, 0.529, 0.9633], ["O", 0.7222, 0.9708, 0.9157], ["O", 0.2286, 0.4186, 0.6405], ["Ba", 0.1221, 0.0089, 0.8178], ["O", 0.4745, 0.8369, 0.8656], ["O", 0.8851, 0.3127, 0.7862]]}, "definitions": "The barrier for holes is the channel's valence edge less the insulator's, and that for electrons is the insulator's conduction edge less the channel's. By our own rule, the glass's valence edge passes over one filled level for every 20 anions, which in oxides usually puts it 0.2 to 0.7 eV under the highest, and with nitrogen can put it further. Its conduction edge passes over up to as many empty levels that are spread over fewer than ten atoms.", "run_times": ["r²SCAN and HSE06 on the channel's crystal (4 atoms): 11 s on 16 vCPUs (Intel Xeon).", "melt, quench and vibrations of the glass with PET-MAD, 6 runs (92 atoms): 1,132 to 1,307 s each on 4 vCPUs (Intel Xeon).", "r²SCAN relaxation of the glass in the DFT code, 6 runs (92 atoms): 484 to 1,802 s each on 16 vCPUs (Intel Xeon).", "levels of the glass in the DFT code, once with HSE06 and twice with dielectric-dependent PBE0, 6 runs (92 atoms): 371 to 509 s each on 16 vCPUs (Intel Xeon).", "melt and quench of the insulator on the channel with PET-MAD, 10 runs (269 atoms): 1,080 to 2,506 s each on 16 vCPUs (AMD EPYC).", "r²SCAN relaxation of the stack in the DFT code, 10 runs (359 atoms): 585 to 1,638 s each on 16 vCPUs (Intel Xeon)."]}